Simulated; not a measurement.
{"formula": "Cu3Ni3S8", "space_group": "R-3m", "property": "a calculation that gave no result", "of": {"calculation": "the spins' linear response", "settings": {"transition": "Curie", "functional": "r2SCAN"}}, "method": {"name": "the spins' linear response, for the crystal as relaxed in r²SCAN", "program": "dft"}, "notes": ["The remaining notes are on the crystal's structure and ground state.", "Without a U, r²SCAN can turn an insulating sulfide or selenide with moments into a metal, as r²SCAN did GaV₄S₈ in our tests, though most such metals had no gap in HSE06 either."], "caution": "The crystal's structure or ground state is in some doubt; see the notes after the results.", "structure": {"cell": {"a": 6.779, "c": 16.611}, "sites": [["Cu", "3a", 0, 0, 0], ["Cu", "6c", 0, 0, 0.3767], ["Ni", "9d", 0.5, 0, 0.5], ["S", "6c", 0, 0, 0.2398], ["S", "18h", 0.1544, 0.8456, 0.0898]], "relaxed_in": "r²SCAN", "starting_structure": "a calculated one from the Alexandria database"}, "ground_state": {"method": "r²SCAN", "program": "dft", "energy_above_hull_meV_per_atom": 47, "magnetic_order": "ferromagnetic"}, "notes_on_the_results": {"notes": ["The calculation in r²SCAN gave no ordering temperature. The response couldn't be completed, as happens where a moment dies on the finer mesh or the state is unstable, so there are no values.", "The remaining notes are on the crystal's structure and ground state.", "DFT often gives a metal weak moments that the real one lacks, so this one's may not be real."]}, "run_times": {"this_calculation": ["r²SCAN single point (14 atoms, 4×4×4 k-mesh, spin-polarised, light settings): 14 s on 4 vCPUs (Intel Xeon).", "r²SCAN single point with exchange couplings, stopped by an error (14 atoms, 432 k-points, spin-polarised): 14 min on 16 vCPUs (Intel Xeon).", "Together these used 3.9 vCPU-hours."]}}